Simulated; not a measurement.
{"material": "PtTe₂ on PtSeS", "family": "stacked monolayers of transition-metal dichalcogenides", "design": {"first": "PtSeS", "second": "PtTe2"}, "what": "The band offsets of one monolayer on another. The barrier for an electron is the second sheet's conduction edge less the first's, and for a hole the first's valence edge less the second's. Where a sheet's two faces are of different elements, the one named last faces the other sheet. A polar sheet's free structure may be given either way up. No sheet's stability was tested. Structures are Cartesian, in Å.", "method": "Each free sheet is relaxed in r²SCAN+rVV10 within its structure type, after a rough relaxation in PBEsol. Its band edges against the vacuum are HSE06's, with r²SCAN's shift by spin–orbit coupling. A slightly strained common cell, relaxed in r²SCAN+rVV10, adds the dipole that joining makes. It stands for a twisted or incommensurate stack, on which the spacing and binding depend. The sheets' mixing of states and screening of each other are left out, as are excitons, and an alloy is one ordered cell. All is in VASP, without spin polarisation.", "check_against_measurements": {"summary": "Five measured barriers for electrons, all between dichalcogenides of Mo, W or Pt, were missed by 0.07 eV on average, and the difference between two that share a sheet by 0.13 eV, against 0.29 for predicting no change. Three are differences of excitons' energies that neglect their binding, so are probably too small (Baranowski 2017, Catanzaro 2023, Zhao 2024), one is converted from a valence offset (Li 2021, with Goryca 2019's gaps), and the only one from tunnelling spectra was missed by 0.26 eV (Zhang 2025). No polar sheet, no sheet of Zr, Hf or Pd, and no gap or binding energy was checked.", "properties": {"barrier for electrons": {"bar": "missed, with only five measured junctions and four independent changes, where it asks for six of each (their error in a change was 0.13 eV, against 0.29 for predicting none)", "least_change_taken_as_resolved": "0.3 eV"}}, "failed": {"barrier for holes": "an error in a change of 1.12 eV, against a bar of 0.35 and 1.07 for predicting no change, mostly through three doubtful measurements among nine"}}, "caution": "Some of these results are doubtful; see the notes after them.", "first": {"name": "PtSeS", "formula": "PtSeS", "structure_type": "octahedra, like CdI₂", "edges_against_the_facing_vacuum_eV": {"r2SCAN": {"valence": -6.623, "conduction": -4.838}, "HSE06": {"valence": -6.923, "conduction": -4.655}, "HSE06_with_spin_orbit_shift": {"valence": -6.786, "conduction": -4.675}}, "edges_in_this_cell's_zone": ["Γ", "0.45 Å⁻¹ from Γ"], "gap_eV": 2.111, "least_direct_gap_eV": 2.29, "vacuum_rise_from_far_to_facing_side_eV": 0.744, "before_relaxing": {"symbols": ["S", "Pt", "Se"], "cell": [[3.4463, 0.0, 0.0], [-1.72315, 2.984583, 0.0], [0.0, 0.0, 16.970596]], "positions": [[-0.0, 1.989722, 7.0], [0.0, 0.0, 8.359818], [1.72315, 0.994861, 9.970596]]}, "relaxed": {"symbols": ["S", "Pt", "Se"], "cell": [[3.606292, 0.0, 0.0], [-1.803146, 3.12314, 0.0], [0.0, 0.0, 16.576884]], "positions": [[-0.0, 2.082093, 7.0], [-0.0, 0.0, 8.224162], [1.803146, 1.041047, 9.576884]]}}, "second": {"name": "PtTe2", "formula": "PtTe2", "structure_type": "octahedra, like CdI₂", "edges_against_the_facing_vacuum_eV": {"r2SCAN": {"valence": -4.886, "conduction": -4.085}, "HSE06": {"valence": -4.987, "conduction": -3.945}, "HSE06_with_spin_orbit_shift": {"valence": -4.587, "conduction": -3.94}}, "edges_in_this_cell's_zone": ["Γ", "0.79 Å⁻¹ from Γ"], "gap_eV": 0.646, "least_direct_gap_eV": 1.376, "vacuum_rise_from_far_to_facing_side_eV": 0.0, "before_relaxing": {"symbols": ["Te", "Pt", "Te"], "cell": [[3.9182, 0.0, 0.0], [-1.9591, 3.393261, 0.0], [0.0, 0.0, 17.092035]], "positions": [[0.0, 2.262174, 7.0], [0.0, 0.0, 8.546017], [1.9591, 1.131087, 10.092035]]}, "relaxed": {"symbols": ["Te", "Pt", "Te"], "cell": [[3.96068, 0.0, 0.0], [-1.98034, 3.43005, 0.0], [0.0, 0.0, 16.809308]], "positions": [[-0.0, 2.2867, 7.0], [-0.0, 0.0, 8.404654], [1.98034, 1.14335, 9.809308]]}}, "alignment": "type II or III, which this method doesn't settle. In the free sheets the conduction edge of PtSeS is 0.09 eV below the valence edge of PtTe₂, and with the dipole it is 0.23 eV above", "barriers_from_first_into_second_eV": {"electron": 0.416, "hole": -1.881}, "stack": {"principal_strains": [[-0.0156, -0.0156], [0.0163, 0.0163]], "spacing_A": 3.45, "rigid_binding_meV_per_A2": 15.32, "rise_of_second_sheet_by_the_dipole_eV": -0.319, "before_relaxing": {"symbols": ["S", "Pt", "Se", "S", "Pt", "Se", "S", "Pt", "Se", "S", "Pt", "Se", "S", "Pt", "Se", "S", "Pt", "Se", "S", "Pt", "Se", "S", "Pt", "Se", "S", "Pt", "Se", "Te", "Pt", "Te", "Te", "Pt", "Te", "Te", "Pt", "Te", "Te", "Pt", "Te", "Te", "Pt", "Te", "Te", "Pt", "Te", "Te", "Pt", "Te"], "cell": [[10.650282, 0.0, 0.0], [-5.32514, 9.223414, 0.0], [0.0, 0.0, 22.878192]], "positions": [[0.0, 2.049647, 9.576884], [0.0, 0.0, 8.352722], [1.775047, 1.024824, 7.0], [-1.775047, 5.124118, 9.576884], [-1.775047, 3.074471, 8.352722], [0.0, 4.099295, 7.0], [-3.550093, 8.19859, 9.576884], [-3.550093, 6.148942, 8.352722], [-1.775046, 7.173767, 7.0], [3.550094, 2.049647, 9.576884], [3.550094, 0.0, 8.352722], [5.325141, 1.024824, 7.0], [1.775047, 5.124118, 9.576884], [1.775047, 3.074471, 8.352722], [3.550094, 4.099295, 7.0], [1e-06, 8.19859, 9.576884], [0.0, 6.148942, 8.352722], [1.775047, 7.173767, 7.0], [7.100188, 2.049647, 9.576884], [7.100188, 0.0, 8.352722], [8.875235, 1.024824, 7.0], [5.325141, 5.124118, 9.576884], [5.325141, 3.074471, 8.352722], [7.100188, 4.099295, 7.0], [3.550094, 8.19859, 9.576884], [3.550094, 6.148942, 8.352722], [5.325141, 7.173767, 7.0], [6.395875, 1.04842, 15.878192], [7.917344, 2.805261, 14.473538], [5.635141, 3.244471, 13.068884], [3.352938, 3.683681, 15.878192], [4.874407, 5.440522, 14.473538], [2.592204, 5.879732, 13.068884], [-2.732937, 8.954204, 15.878192], [4.113672, 1.487631, 14.473538], [1.831469, 1.926841, 13.068884], [0.31, 6.318942, 15.878192], [1.831469, 8.075783, 14.473538], [-0.450734, 8.514993, 13.068884], [-0.450734, 2.366051, 15.878192], [1.070735, 4.122892, 14.473538], [-1.211468, 4.562102, 13.068884], [4.113673, 7.636573, 15.878192], [0.31, 0.17, 14.473538], [8.678078, 0.60921, 13.068884], [7.15661, 5.001312, 15.878192], [-1.972203, 6.758153, 14.473538], [6.395876, 7.197363, 13.068884]]}, "relaxed": {"symbols": ["S", "Pt", "Se", "S", "Pt", "Se", "S", "Pt", "Se", "S", "Pt", "Se", "S", "Pt", "Se", "S", "Pt", "Se", "S", "Pt", "Se", "S", "Pt", "Se", "S", "Pt", "Se", "Te", "Pt", "Te", "Te", "Pt", "Te", "Te", "Pt", "Te", "Te", "Pt", "Te", "Te", "Pt", "Te", "Te", "Pt", "Te", "Te", "Pt", "Te"], "cell": [[10.650282, 0.0, 0.0], [-5.32514, 9.223414, 0.0], [0.0, 0.0, 22.848122]], "positions": [[-0.002727, 2.05049, 9.652175], [-0.000434, 0.000532, 8.396246], [1.773236, 1.021024, 7.001108], [-1.782979, 5.131996, 9.6359], [8.875684, 3.072875, 8.39487], [0.00069, 4.094568, 7.000906], [-3.545427, 8.205811, 9.644394], [7.097481, 6.151128, 8.390746], [-1.776782, 7.174768, 7.001151], [3.555606, 2.051444, 9.650242], [3.549287, 0.001326, 8.390988], [5.328897, 1.025806, 7.0], [1.768731, 5.116397, 9.641444], [1.774319, 3.071905, 8.393982], [3.548712, 4.097657, 7.000055], [0.007711, 8.193724, 9.630998], [0.000279, 6.147645, 8.387293], [1.775868, 7.174672, 7.00124], [7.099711, 2.049834, 9.650882], [7.103728, 0.000823, 8.39219], [8.878941, 1.026593, 7.001642], [5.323466, 5.125616, 9.651071], [5.325776, 3.075072, 8.394957], [7.10186, 4.101568, 7.000241], [3.551933, 8.192993, 9.650406], [3.550522, 6.14942, 8.394306], [5.319466, 7.177514, 7.000379], [6.395864, 1.049282, 15.844624], [7.91673, 2.804168, 14.466544], [5.633055, 3.245424, 13.089692], [3.35344, 3.683678, 15.848122], [4.874797, 5.440292, 14.469545], [2.598903, 5.883148, 13.096608], [-2.733549, 8.953882, 15.842675], [4.112863, 1.488746, 14.469184], [1.833633, 1.925197, 13.089957], [0.310472, 6.318792, 15.842284], [1.83237, 8.076059, 14.46631], [-0.457237, 8.521118, 13.10653], [-0.450046, 2.365633, 15.841977], [1.071123, 4.12252, 14.467195], [-1.204399, 4.555503, 13.101903], [4.113443, 7.636668, 15.843258], [0.309509, 0.170166, 14.463362], [8.677408, 0.614119, 13.088767], [7.156292, 5.000614, 15.845571], [-1.973146, 6.757865, 14.467447], [6.388595, 7.189027, 13.094122]]}}, "notes_on_the_results": {"warnings": ["Whatever its alignment is said to be, the junction has next to no gap, by HSE06's or r²SCAN's edges or at the k-points of the strained stack. Electrons can then cross between the sheets, which the stack's coarse k-mesh counts badly, so the dipole, the barriers and the type of alignment are unreliable."]}, "run_times": ["r²SCAN+rVV10 relaxation of a free sheet in VASP, on 9×9 k-points (3 atoms): 334 s on 16 vCPUs (Intel Xeon).", "r²SCAN and HSE06 bands of a free sheet in VASP, on 18×18 k-points (3 atoms): 274 s on 16 vCPUs (AMD EPYC).", "r²SCAN bands of a free sheet with spin–orbit coupling in VASP, on 36×36 k-points (3 atoms): 374 s on 16 vCPUs (Intel Xeon).", "r²SCAN+rVV10 relaxation of a free sheet in VASP, on 8×8 k-points (3 atoms): 242 s on 16 vCPUs (AMD EPYC).", "r²SCAN and HSE06 bands of a free sheet in VASP, on 12×12 k-points (3 atoms): 158 s on 16 vCPUs (Intel Xeon).", "r²SCAN bands of a free sheet with spin–orbit coupling in VASP, on 24×24 k-points (3 atoms): 163 s on 16 vCPUs (Intel Xeon).", "r²SCAN+rVV10 search for the stack's spacing in VASP, on 2×2 k-points (48 atoms): 1,176 s on 16 vCPUs (AMD EPYC).", "r²SCAN+rVV10 relaxation of the stack in VASP, on 2×2 k-points (48 atoms): 1,052 s on 16 vCPUs (AMD EPYC).", "r²SCAN+rVV10 energy and dipole of the stack in VASP, on 2×2 k-points (48 atoms): 471 s on 16 vCPUs (AMD EPYC).", "r²SCAN+rVV10 energy and dipole of the stack's lower sheet in VASP, on 2×2 k-points (27 atoms): 314 s on 16 vCPUs (AMD EPYC).", "r²SCAN+rVV10 energy and dipole of the stack's upper sheet in VASP, on 2×2 k-points (21 atoms): 179 s on 16 vCPUs (AMD EPYC)."]}